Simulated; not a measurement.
{"film": "amorphous Ga–Zn oxide (Ga:Zn = 1:2)", "defect": "one added H", "method": "Plane-wave PAW DFT in VASP 6.6.1, with the potentials In_d, Ga_d_GW, Zn, O and H, at 450 eV, in a periodic amorphous cell of about 72 metal atoms, made self-consistent at the one k-point (¼, ¼, ¼). Each run begins with a rough one in PBEsol, which in a charged cell gives a BRMIX warning, as it starts from neutral atoms. Every run is a single point at a structure that r²SCAN relaxed in our DFT code, in a cell that a learned potential had quenched. A defect's structure is a minimum from a search about one site. It needn't be the lowest there, nor its charge the stable one. The cell has one defect for about 100 O, and a uniform background cancels any charge. Its O are matched to the perfect film's by the least movement, which also names any vacant site, and a distance from the defect is from the nearest of that site and its H. r²SCAN and LAK are meta-GGAs, and HSE06 is a screened hybrid. A hyperfine coupling, as ESR or ENDOR sees it, is between the cell's one unpaired electron and a nucleus, with the atoms at rest, scalar relativity and no spin–orbit coupling. It has an isotropic (Fermi contact) part and a dipolar one, and its principal values include both. The core's polarisation is included for O, and left out for the metals. The nuclear g-factors are 5.586 for ¹H, −0.758 for ¹⁷O, 1.231 for ¹¹⁵In, 1.344 for ⁶⁹Ga and 0.350 for ⁶⁷Zn, from PySCF's table. An atom's spin is that within its own sphere, so the atoms' spins add up to less than one, and H's small sphere holds only about 37% of a neutral H atom's. The spread is the share of the atoms over which the spin lies, by the participation ratio of their spins' sizes. The pattern's standard deviation is that in field of all the ESR lines together, resolved splittings included, from the couplings of all the cell's In, Ga and H, taken as those isotopes, over all directions, at a g of 2 and in a much greater field. It isn't one line's width, and where one nucleus gives most of it, ESR may see separate lines. In, Ga and Zn count as bonded to O within 2.65, 2.35 and 2.5 Å, and to H within 2.45, 2.2 and 2.25, and H to O within 1.3.", "film's_making": "The film is modelled by 7 cubic, periodic and stoichiometric cells of 156 atoms, with no surface and no hydrogen of their own. A learned potential cooled each from a melt, at 30 K/ps from 1,900 to 700 K, at no pressure. Most compositions were cooled more slowly, but those like this one then tend to crystallise. 1 more of this film's cells was dropped for beginning to crystallise. r²SCAN relaxed the cells to zero pressure, though a cube keeps a shear stress of about 1 GPa, and aged them: it put a vacancy (neutral, and +2) or a proton at each O, or a hydride beside each metal atom, relaxed, undid that and relaxed again, and kept any form that was over 0.04 eV lower with no O–O or metal–metal bond. A wider search can still find lower ones. A sputtered or ALD film isn't made so, and its structure may differ.", "known_errors": "Such a form is almost never the stable one, and many sites have none. Of about 2,100, 99% lay over the mean of the two neighbouring charges in HSE06, and a neutral H atom by 1.7 to 3.2 eV. In eight small radicals in r²SCAN, each element's largest principal values were on average within 3% of those of PySCF with all electrons. In another, whose spin lies in a p orbital of O, r²SCAN's isotropic part there was 50% too large, and HSE06's 4%. At a Zn with spin in its d shell, the core's term that is left out can exceed the isotropic coupling. In six defects' cells in r²SCAN, four k-points moved the largest isotropic coupling by at most 3%, though in three the gap closed, so a larger cell, which wasn't tried, might not hold the electron so. LAK's and HSE06's values are at r²SCAN's structure, and would differ at their own. No second code has repeated a film.", "lab_check": "Against the largest principal values at ten nuclei, of interstitial Zn in ZnSe, H in CaF₂, muonium in MgO and the radicals ZnH, GaO and InO, HSE06's median miss was 5%, with eight within 30%, which passes our bars of 15% and three quarters. r²SCAN's was 5%, and LAK's 6%. But the only Ga and In among them, in GaO and InO, were 46 and 68% too small in HSE06, 30 and 44% in r²SCAN, and 10 and 12% in LAK. We found no measured coupling of a vacancy, or in a film.", "series": "Hyperfine couplings: added H atoms in amorphous Ga–Zn oxide (Ga:Zn = 1:2)", "cell": {"name": "cell 4, site 104", "atoms_with_no_defect": "Ga24 Zn48 O84", "side_Å": 12.56, "film's_density_g/cm³": 5.14}, "charge": "0", "hydrogen_is": "H on metal", "about_this_form": ["This form is a minimum in r²SCAN, but not in HSE06. Relaxing it in HSE06 in our DFT code led to another structure, with a move of 0.8 Å and a formation energy about 0.1 eV lower. All values here, HSE06's included, are at r²SCAN's structure."], "electrons": "one fewer than O²⁻, OH⁻, H⁻ and H₂ need, as with a neutral H atom or a hole on O", "energy_over_the_mean_of_the_two_neighbouring_charges'_forms_(at_−1,_the_one_that_was_searched_as_H⁻_on_metal)_in_HSE06_in_dft,_which_is_positive_if_this_form_is_never_the_stable_one_eV": 2.1, "spin's_spread": {"r²SCAN": 0.059, "LAK": 0.06, "HSE06": 0.045}, "atom_with_the_most_spin_in_its_sphere": {"r²SCAN": "H 156", "LAK": "H 156", "HSE06": "H 156"}, "nuclei,_which_are_any_H_and_the_atoms_with_the_most_spin_or_contact_density": [{"nucleus": "¹H of atom 156", "neighbours_(and_how_many_O_each_metal_has)": "Zn at 1.68 Å (3 O), Zn at 1.85 Å (4 O); nearest O at 2.51 and 2.54 Å", "spin_in_s,_p_and_d": {"r²SCAN": "0.167 0.000 0.000", "LAK": "0.165 0.000 0.000", "HSE06": "0.210 0.000 0.000"}, "isotropic_coupling_MHz": {"HSE06": 798}, "principal_values_MHz": {"HSE06": [796, 798, 801]}}, {"nucleus": "¹⁷O of atom 125", "neighbours_(and_how_many_O_each_metal_has)": "Zn at 1.93 Å (3 O), Zn at 1.93 Å (4 O), Zn at 1.99 Å (4 O), Zn at 2.27 Å (4 O)", "from_the_defect_Å": 2.51, "in_the_perfect_film": "Zn at 1.87 Å (3 O), Zn at 1.89 Å (4 O), Zn at 2.03 Å (4 O), Zn at 2.16 Å (4 O)", "moved_from_there_Å": 0.33, "spin_in_s,_p_and_d": {"r²SCAN": "0.004 0.111 0.000", "LAK": "0.004 0.114 0.000", "HSE06": "0.005 0.128 0.000"}, "isotropic_coupling_MHz": {"HSE06": -31.1}, "principal_values_MHz": {"HSE06": [-6.3, -7.1, -79.8]}}, {"nucleus": "¹⁷O of atom 93", "neighbours_(and_how_many_O_each_metal_has)": "Zn at 1.95 Å (3 O), Zn at 1.97 Å (4 O), Zn at 2.07 Å (4 O), Zn at 2.09 Å (4 O)", "from_the_defect_Å": 2.71, "in_the_perfect_film": "Zn at 1.89 Å (3 O), Zn at 1.98 Å (4 O), Zn at 2.08 Å (4 O), Zn at 2.12 Å (4 O)", "moved_from_there_Å": 0.01, "spin_in_s,_p_and_d": {"r²SCAN": "0.004 0.107 0.000", "LAK": "0.004 0.111 0.000", "HSE06": "0.004 0.106 0.000"}, "isotropic_coupling_MHz": {"HSE06": -26.2}, "principal_values_MHz": {"HSE06": [-6.0, -6.2, -66.3]}}, {"nucleus": "⁶⁷Zn of atom 40", "neighbours": "O at 1.93, 1.95 and 1.96 Å; H at 1.68 Å; nearest metal Zn at 2.89 Å", "from_the_defect_Å": 1.68, "in_the_perfect_film": "O at 1.87, 1.89 and 1.95 Å; nearest metal Zn at 2.85 Å", "moved_from_there_Å": 0.25, "spin_in_s,_p_and_d": {"r²SCAN": "-0.011 0.016 0.085", "LAK": "-0.012 0.014 0.089", "HSE06": "-0.013 0.020 0.080"}, "isotropic_coupling_MHz": {"HSE06": -64.7}, "principal_values_MHz": {"HSE06": [-45.6, -62.8, -85.6]}}, {"nucleus": "⁶⁷Zn of atom 51", "neighbours": "O at 1.90, 1.97, 2.03 and 2.27 Å; H at 1.85 Å; nearest metal Zn at 2.91 Å", "from_the_defect_Å": 1.85, "in_the_perfect_film": "O at 1.91, 1.92, 2.00 and 2.16 Å; nearest metal Zn at 2.90 Å", "moved_from_there_Å": 0.18, "spin_in_s,_p_and_d": {"r²SCAN": "-0.009 -0.003 0.057", "LAK": "-0.009 -0.005 0.059", "HSE06": "-0.010 -0.003 0.050"}, "isotropic_coupling_MHz": {"HSE06": -44.9}, "principal_values_MHz": {"HSE06": [-33.6, -45.7, -55.3]}}, {"nucleus": "⁶⁷Zn of atom 34", "neighbours": "O at 1.94, 1.99, 2.02 and 2.07 Å; nearest metal Ga at 3.00 Å", "from_the_defect_Å": 3.81, "in_the_perfect_film": "O at 1.93, 2.02, 2.03 and 2.04 Å; nearest metal Ga at 2.96 Å", "moved_from_there_Å": 0.1, "spin_in_s,_p_and_d": {"r²SCAN": "-0.001 0.000 0.004", "LAK": "-0.002 0.000 0.004", "HSE06": "-0.001 0.000 0.003"}, "isotropic_coupling_MHz": {"HSE06": -5.4}, "principal_values_MHz": {"HSE06": [-4.5, -5.6, -6.0]}}, {"nucleus": "⁶⁷Zn of atom 56", "neighbours": "O at 1.95, 1.97, 1.97 and 1.98 Å; nearest metal Zn at 2.85 Å", "from_the_defect_Å": 3.56, "in_the_perfect_film": "O at 1.95, 1.96, 1.98 and 1.98 Å; nearest metal Zn at 2.84 Å", "moved_from_there_Å": 0.03, "spin_in_s,_p_and_d": {"r²SCAN": "-0.001 -0.001 0.003", "LAK": "-0.001 -0.001 0.003", "HSE06": "-0.001 -0.001 0.001"}, "isotropic_coupling_MHz": {"HSE06": -3.5}, "principal_values_MHz": {"HSE06": [-3.2, -3.4, -4.0]}}], "ESR_pattern's_standard_deviation_mT": {"whole": {"r²SCAN": 11.6, "LAK": 11.3, "HSE06": 14.3}, "without_the_nucleus_that_adds_most": {"r²SCAN": 0.8, "LAK": 1.0, "HSE06": 0.7}}, "run_times": ["r²SCAN single point with spin, and hyperfine couplings, in VASP (157 atoms): 1,430 s on 16 vCPUs (AMD EPYC).", "LAK single point with spin, and hyperfine couplings, in VASP (157 atoms): 1,313 s on 16 vCPUs (AMD EPYC).", "HSE06 single point with spin, and hyperfine couplings, in VASP (157 atoms): 3,742 s on 32 vCPUs (Intel Xeon)."]}